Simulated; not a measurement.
{"formula": "ScHf2Pd3", "space_group": "P4/mmm", "property": "orbital make-up of the electronic states", "method": {"name": "r²SCAN, with Löwdin's projections of the states", "program": "our DFT code", "known_error": "In our tests on 61 crystals, our DFT code and VASP agreed within 0.05 eV on a centre and 1 point on a share nine times in ten, but another choice of orbitals often changes a share by 10 to 60% of itself, and typically moves a centre by 0.1 eV, or by 0.3 for an early metal's d and 0.7 for a metal's p."}, "notes": ["Our DFT code projects the states on free atoms' orbitals, made orthogonal by Löwdin's method, and our own script averages over energy, so counts and shares are approximate.", "A shell's centre is the mean energy of the middle 80% of its filled states, over all its element's atoms, and its marks are the means around their 10% and 90% points. Its count includes its share of the bonds, so a formally empty shell has one too.", "Energies are from the Fermi level, and states are counted down to −12 eV, or −17 for Sc 3d and Hf 5d. A shell may have gaps between its marks, so its centre is a mean and needn't be a level. Weight in a distant band can pull a mark far out, and the centre too.", "Densities of states are of both spins, and are converged to about 5%, except beside narrow peaks and in dips. Those at the Fermi level are averaged over about 0.1 eV, so beside a steep edge they take in its tail.", "The rest of the states lies in shells that aren't named, such as most elements' outer s, or in no orbital, as between the atoms. Most metals' empty p shells aren't projected on, so their neighbours' counts and shares take in part of that weight.", "The d shell of Sc is wide enough to take in part of the neighbours' states, so its weight in the filled states and at the Fermi level can be too high.", "These states are calculated without spin–orbit coupling, which would split Hf 5d."], "structure": {"cell": {"a": 3.302, "c": 10.009}, "sites": [["Sc", "1a", 0, 0, 0], ["Hf", "2g", 0, 0, 0.3325], ["Pd", "1d", 0.5, 0.5, 0.5], ["Pd", "2h", 0.5, 0.5, 0.177]], "relaxed_in": "r²SCAN", "starting_structure": "a calculated one from the Alexandria database"}, "values": {"filled_shells": {"Sc 3d": {"electrons_per_atom": 1.7, "centre_eV": -2.17, "lower_mark_eV": -4.6, "upper_mark_eV": -0.2}, "Hf 5d": {"electrons_per_atom": 2.9, "centre_eV": -2.87, "lower_mark_eV": -5.2, "upper_mark_eV": -0.3}, "Pd 4d": {"electrons_per_atom": 9.2, "centre_eV": -3.95, "lower_mark_eV": -5.0, "upper_mark_eV": -2.5}}, "states_at_the_fermi_level_per_eV_per_atom": 0.84, "mean_states_per_eV_per_atom_in_ranges_from_the_fermi_level": {"−1.5 to 0 eV": 0.58, "−0.3 to 0 eV": 0.79, "0 to 0.3 eV": 0.85, "0 to 1.5 eV": 1.08}, "shares_at_the_fermi_level_percent": {"Hf 5d": 46, "Sc 3d": 18, "Pd 4d": 16, "the rest": 19}, "states_at_the_fermi_level_per_eV_per_atom_of_its_element": {"Sc 3d": 0.93, "Hf 5d": 1.17, "Pd 4d": 0.27}}, "ground_state": {"method": "r²SCAN", "program": "our DFT code", "energy_above_hull_meV_per_atom": 59, "magnetic_order": "none"}, "notes_on_the_results": {"notes": ["Within 1.5 eV of the Fermi level the density of states, per eV and atom and averaged over about 0.1 eV, is highest (1.48) at +0.80 eV. It stays above half of that from −0.23 to +1.03 eV. Within 1.5 eV of the Fermi level it is lowest (0.28) at −1.45 eV."]}, "run_times": {"this_property": ["Our DFT code, r²SCAN single point with density of states (6 atoms, 484 k-points, 2,800-point k-mesh for the density of states): 54 s on 4 vCPUs (Intel Xeon)."]}}